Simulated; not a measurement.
{"formula": "Hf2Cd", "space_group": "I4/mmm", "property": "surface energy and work function", "of": {"face": "(1 0 1)", "termination": "half a plane of Cd, with Hf at 0.98 Å beneath it as cut"}, "method": {"name": "r²SCAN on a slab", "program": "dft", "known_error": "In our r²SCAN tests, work functions were 0.2 eV too low on average and up to 0.7 (37 faces of 16 crystals), and five elements' mean surface energies within 21% of measurement; compounds' are untested."}, "notes": ["The surface stress is rough: in our test on one face of a metal, it went from 0.8 to 1.9 N/m with the mesh and the thickness.", "The cut leaves half of one plane on each side, and a face that ends in a whole plane can have very different values.", "The slab is bare and stoichiometric. A learned potential (PET-OMat) chose its cut and starting positions, from which r²SCAN relaxed it. A reconstruction may have been missed, and no other thickness was tried.", "The values leave out spin–orbit coupling."], "values": {"surface_energy_J_per_m2": 1.86, "work_function_eV": 3.89, "tensile_surface_stress_averaged_over_directions_N_per_m": 1.4, "outer_atoms_move_out_from_slab_middle_A": {"Cd": -0.11}}, "structure": {"cell": {"a": 3.065, "c": 13.796}, "sites": [["Hf", "4e", 0, 0, 0.3279], ["Cd", "2a", 0, 0, 0]], "relaxed_in": "r²SCAN", "starting_structure": "a calculated one from the Materials Project", "slab": {"atoms": 30, "thickness_A": 15.0, "surface_cell": {"a": 3.06, "b": 14.13, "gamma": 90.0}}}, "ground_state": {"method": "r²SCAN", "program": "dft", "energy_above_hull_meV_per_atom": 0, "magnetic_order": "none"}, "notes_on_the_results": {"notes": ["The cut breaks 18.5 Hf–Cd (3.21 Å), 18.5 Hf–Hf (3.05 to 3.06 Å) and 4.6 Cd–Cd (3.06 Å) bonds per nm², for the two new faces together.", "Another cut of this face gives 1.88 J/m², as the mean of its two sides."]}, "run_times": {"this_property": ["The learned potential PET-OMat, first guess at the structure, which DFT may not use (3 atoms): 15 s on 4 vCPUs (AMD EPYC).", "The learned potential PET-OMat, screening and relaxations of candidate slabs, 3 runs (at most 112 atoms): from 26 s (1 face) to 93 s (13 faces) on 16 vCPUs (AMD EPYC), summing to 2.5 min.", "r²SCAN relaxation in a fixed cell, 2 runs (cell with vacuum, 4 steps): 36 s (6 atoms, 144 k-points) and 95 s (18 atoms, 60 k-points) on 4 vCPUs.", "r²SCAN relaxation in a fixed cell, 2 runs (cell with vacuum): 49 s (15 atoms, 60 k-points, 5 steps) and 73 s (30 atoms, 36 k-points, 4 steps) on 16 vCPUs (AMD EPYC).", "r²SCAN single point, 5 runs: from 30 s (6 atoms, 324 k-points, cell with vacuum) to 76 s (3 atoms, 3,276 k-points) on 4 vCPUs, summing to 4.3 min.", "r²SCAN single point, 3 runs (cell with vacuum): from 53 s (18 atoms, 126 k-points) to 71 s (30 atoms, 72 k-points) on 16 vCPUs (AMD EPYC), summing to 3.1 min.", "Together these used 2.5 vCPU-hours.", "These runs were for 4 cuts of its faces together."]}}